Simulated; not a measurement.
{"formula": "Li4BiCuO6", "space_group": "C2", "property": "electric field gradients and quadrupole couplings", "method": {"name": "r²SCAN", "program": "dft", "known_error": "In our tests on 74 crystals, none a known magnet or with a U, 83 quadrupole couplings lay typically 10% from the measured ones, but small ones can be far off, and in four salts with nearly degenerate d orbitals Fe's Mössbauer splittings were mostly 1.6 to 3 times too large."}, "notes": ["The gradients are for atoms at rest. Vzz is the tensor's principal value of largest size. A coupling is the size of eQVzz/h, for the isotope's tabulated quadrupole moment Q (Stone, IAEA, INDC(NDS)-0833, 2021, and for Bi arXiv:2503.19488). A site's number counts its element's sites in the structure's order. The gradients are calculated with harder PAW data than usual, which can change the gradients at elements other than Bi by about a tenth.", "Spin–orbit coupling is left out, which can move the gradients at and beside Bi. In our tests it moved some heavy elements' by next to nothing, and Bi's in Bi₂Se₃ by over half.", "The gradients are those of the magnetic state, whose order, uneven filling of the orbitals or slight distortion can give a site a gradient or an asymmetry that the structure's symmetry forbids. Where it makes a site's atoms differ, the largest is given. An NQR line leaves out the hyperfine field of that order, which would split it.", "The remaining notes are on the crystal's structure and ground state.", "r²SCAN can choose the wrong magnetic order, or give one to a crystal that really has none."], "caution": "The crystal's structure or ground state is in some doubt; see the notes after the results.", "structure": {"cell": {"a": 5.193, "b": 9.083, "c": 5.151, "beta": 108.58}, "sites": [["Li", "2a", 0, 0, 0], ["Li", "2a", 0, 0.3215, 0], ["Li", "2a", 0, 0.6968, 0], ["Li", "2b", 0, 0.17, 0.5], ["Bi", "2b", 0, 0.5041, 0.5], ["Cu", "2b", 0, 0.8365, 0.5], ["O", "4c", 0.2416, 0.8413, 0.2649], ["O", "4c", 0.2612, 0.4901, 0.2648], ["O", "4c", 0.2271, 0.6758, 0.7389]], "relaxed_in": "r²SCAN", "starting_structure": "a calculated one from the Open Quantum Materials Database"}, "values": {"sites": {"Li1": {"Vzz_1e21_V_per_m2": 0.051, "asymmetry": 0.18, "isotope": "7Li", "quadrupole_coupling_size_MHz": 0.05, "highest_NQR_line_MHz": 0.025}, "Li2": {"Vzz_1e21_V_per_m2": 0.068, "asymmetry": 0.6, "isotope": "7Li", "quadrupole_coupling_size_MHz": 0.066, "highest_NQR_line_MHz": 0.035}, "Li3": {"Vzz_1e21_V_per_m2": -0.124, "asymmetry": 0.24, "isotope": "7Li", "quadrupole_coupling_size_MHz": 0.119, "highest_NQR_line_MHz": 0.06}, "Li4": {"Vzz_1e21_V_per_m2": -0.018, "asymmetry": 0.72, "isotope": "7Li", "quadrupole_coupling_size_MHz": 0.017, "highest_NQR_line_MHz": 0.009}, "Bi": {"Vzz_1e21_V_per_m2": 7.22, "asymmetry": 0.69, "Vzz_axis": "at 69° to its shortest bond (to O)", "isotope": "209Bi", "quadrupole_coupling_size_MHz": 73.6, "highest_NQR_line_MHz": 11.8}, "Cu": {"Vzz_1e21_V_per_m2": -0.104, "asymmetry": 0.0, "isotope": "63Cu", "quadrupole_coupling_size_MHz": 0.553, "highest_NQR_line_MHz": 0.277}, "O1": {"Vzz_1e21_V_per_m2": -8.09, "asymmetry": 0.58, "isotope": "17O", "quadrupole_coupling_size_MHz": 5.0, "highest_NQR_line_MHz": 1.42}, "O2": {"Vzz_1e21_V_per_m2": -8.75, "asymmetry": 0.58, "isotope": "17O", "quadrupole_coupling_size_MHz": 5.41, "highest_NQR_line_MHz": 1.53}, "O3": {"Vzz_1e21_V_per_m2": -8.18, "asymmetry": 0.62, "isotope": "17O", "quadrupole_coupling_size_MHz": 5.07, "highest_NQR_line_MHz": 1.43}}}, "ground_state": {"method": "r²SCAN", "program": "dft", "energy_above_hull_meV_per_atom": 9, "magnetic_order": "antiferromagnetic"}, "notes_on_the_results": {"notes": ["By Löwdin's projections, Bi's p orbital along the axis of Vzz holds 0.59 electrons, and the two across it 0.60 each on average. These counts move charge from anions to cations, so they compare only between sites with like neighbours, and to about 0.03 electron. In our tests an imbalance of under 0.2 electron followed the gradient poorly.", "The remaining notes are on the crystal's structure and ground state.", "Without a U, the gap in r²SCAN of a compound with moments on an open d shell can be several times too narrow."]}, "run_times": {"this_property": ["r²SCAN single point with electric field gradients (24 atoms, 160 k-points, spin-polarised, 800 eV cutoff): 86 s on 16 vCPUs (Intel Xeon).", "r²SCAN single point (24 atoms, 160 k-points, spin-polarised): 91 s on 16 vCPUs (Intel Xeon).", "Together these used 47 vCPU-minutes."]}}